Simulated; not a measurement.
{"formula": "BiPdSbO6", "space_group": "P-31c", "property": "orbital make-up of the electronic states", "method": {"name": "r²SCAN, with Löwdin's projections of the states", "program": "our DFT code", "known_error": "In our tests on 61 crystals, our DFT code and VASP agreed within 0.05 eV on a centre and 1 point on a share nine times in ten, but another choice of orbitals often changes a share by 10 to 60% of itself, and typically moves a centre by 0.1 eV, or by 0.3 for an early metal's d and 0.7 for a metal's p."}, "notes": ["Our DFT code projects the states on free atoms' orbitals, made orthogonal by Löwdin's method, and our own script averages over energy, so counts and shares are approximate.", "A shell's centre is the mean energy of the middle 80% of its filled states, over all its element's atoms, and its marks are the means around their 10% and 90% points. Its count includes its share of the bonds, so a formally empty shell has one too.", "What a shell has below the lowest energy that is counted, as in the 2s bands of N, O and F, is left out, so its count can be short.", "Energies are from the valence-band top, and states are counted down to −12 eV, or −17 for Bi 6s and Sb 5s. A shell may have gaps between its marks, so its centre is a mean and needn't be a level. Weight in a distant band can pull a mark far out, and the centre too.", "The shares of the highest filled and the lowest empty state are means over any states that are degenerate with them. Those within 0.3 eV can differ, since a flatter band nearby can outweigh that state.", "The rest of the states lies in shells that aren't named, such as most elements' outer s, or in no orbital, as between the atoms. Most metals' empty p shells aren't projected on, so their neighbours' counts and shares take in part of that weight.", "These states are calculated without spin–orbit coupling, which would split Bi 6p and Sb 5p.", "The remaining notes are on the crystal's structure and ground state.", "In our tests on compounds of Rh, Ir, Pd, Pt or Au with oxygen or a halogen, the gap in r²SCAN was typically 30 to 50% narrower than HSE06's, which may itself be too wide."], "values": {"filled_shells": {"Bi 6s": {"electrons_per_atom": 1.8, "centre_eV": -8.3, "lower_mark_eV": -10.2, "upper_mark_eV": -0.8}, "Bi 6p": {"electrons_per_atom": 1.2, "centre_eV": -4.21, "lower_mark_eV": -6.5, "upper_mark_eV": -1.9}, "Pd 4d": {"electrons_per_atom": 7.9, "centre_eV": -3.84, "lower_mark_eV": -6.2, "upper_mark_eV": -0.7}, "Sb 5s": {"electrons_per_atom": 0.7, "centre_eV": -8.02, "lower_mark_eV": -9.4, "upper_mark_eV": -4.3}, "Sb 5p": {"electrons_per_atom": 1.0, "centre_eV": -4.99, "lower_mark_eV": -6.4, "upper_mark_eV": -2.3}, "O 2p": {"electrons_per_atom": 5.0, "centre_eV": -3.09, "lower_mark_eV": -6.4, "upper_mark_eV": -0.8}}, "shares_within_0.3_eV_of_the_valence_band_top_percent": {"O 2p": 64, "Pd 4d": 19, "Bi 6s": 11, "Sb 5p": 1, "the rest": 4}, "shares_within_0.3_eV_of_the_conduction_band_bottom_percent": {"Pd 4d": 40, "O 2p": 36, "Bi 6p": 10, "Sb 5p": 2, "Sb 5s": 1, "the rest": 11}, "shares_of_the_highest_filled_state_percent": {"O 2p": 76, "Bi 6s": 19, "Sb 5p": 1, "the rest": 3}, "shares_of_the_lowest_empty_state_percent": {"Pd 4d": 40, "O 2p": 33, "Bi 6p": 11, "Sb 5p": 2, "Sb 5s": 1, "the rest": 12}}, "structure": {"cell": {"a": 5.239, "c": 9.979}, "sites": [["Bi", "2b", 0, 0, 0], ["Pd", "2c", "1/3", "2/3", 0.25], ["Sb", "2d", "2/3", "1/3", 0.25], ["O", "12i", 0.0008, 0.3648, 0.6404]], "relaxed_in": "r²SCAN", "starting_structure": "a calculated one from the Alexandria database"}, "ground_state": {"method": "r²SCAN", "program": "our DFT code", "energy_above_hull_meV_per_atom": 0, "magnetic_order": "none"}, "run_times": {"this_property": ["Our DFT code, r²SCAN single point with density of states (18 atoms, 108 k-points, 864-point k-mesh for the density of states): 24 s on 16 vCPUs (AMD EPYC)."]}}